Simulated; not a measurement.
{"formula": "MnAl2SeS3", "space_group": "P1", "property": "altermagnetism and spin splitting", "method": {"name": "r²SCAN", "program": "dft", "known_error": "Its classing of a given order agreed with a second analysis for all 137 antiferromagnets in our tests, so it is as sure as the calculated order and structure."}, "notes": ["In the calculated order, spins are opposed in all of the Mn–Mn pairs at 5.49 Å and in none at 5.56 Å. The real crystal's pattern can be another.", "The remaining notes are on the crystal's structure and ground state.", "r²SCAN can choose the wrong magnetic order, or give one to a crystal that really has none."], "caution": "The crystal's structure or ground state is in some doubt; see the notes after the results.", "structure": {"cell": {"a": 5.494, "b": 5.559, "c": 6.439, "alpha": 114.6, "beta": 114.72, "gamma": 90.59}, "sites": [["Mn", "1a", 0, 0, 0], ["Al", "1a", 0.2317, 0.7437, 0.4864], ["Al", "1a", 0.4859, 0.5074, 0.9936], ["Se", "1a", 0.5993, 0.1332, 0.7198], ["S", "1a", 0.1279, 0.6185, 0.7367], ["S", "1a", 0.3711, 0.4015, 0.2495], ["S", "1a", 0.8603, 0.8577, 0.2496]], "relaxed_in": "r²SCAN", "starting_structure": "a calculated one from the Open Quantum Materials Database"}, "values": {"is_altermagnet": false, "largest_spin_moment_within_a_sphere_μB": 4.23}, "ground_state": {"method": "r²SCAN", "program": "dft", "energy_above_hull_meV_per_atom": 4, "magnetic_order": "antiferromagnetic"}, "notes_on_the_results": {"notes": ["It isn't an altermagnet, since a translation takes one spin's atoms to the other's, which makes the two spins' bands the same at every k-point. None of the orders that were searched is one.", "The remaining notes are on the crystal's structure and ground state.", "Without a U, the gap in r²SCAN of a compound with moments on an open d shell can be several times too narrow."]}}